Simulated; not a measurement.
{"formula": "Ba2CuZn2P3", "space_group": "P6_3/mmc", "property": "Bader charges", "method": {"name": "r²SCAN, with Bader's analysis of the density", "program": "our DFT code", "known_error": "In our tests on over 100 crystals, our DFT code's and VASP's mean charges of an element differed by 0.01 e in the median, and by about 0.3 e at most, in perchlorates, where our DFT code's match a calculation with all the electrons."}, "notes": ["A Bader charge is not an oxidation state: in a salt it's usually smaller, and in an alloy it also counts how the atoms share the space.", "Our own script averages the atoms' charges, and gives any maximum of the density on a bond between two like atoms of a non-metal or metalloid to those atoms."], "caution": "The crystal's structure or ground state is in some doubt; see the notes after the results.", "values": {"mean_charges_e": {"Ba": 1.31, "Cu": -0.01, "Zn": 0.62, "P": -1.28}, "mean_basin_volumes_Å3": {"Ba": 26.0, "Cu": 16.8, "Zn": 15.0, "P": 27.2}}, "structure": {"cell": {"a": 4.163, "c": 24.064}, "sites": [["Ba", "4e", 0, 0, 0.1541], ["Cu", "2c", "1/3", "2/3", 0.25], ["Zn", "4f", "1/3", "2/3", 0.5383], ["P", "2d", "1/3", "2/3", 0.75], ["P", "4f", "1/3", "2/3", 0.0654]], "relaxed_in": "r²SCAN", "starting_structure": "a calculated one, made by putting other elements into a structure from the Materials Project or the Crystallography Open Database and relaxing it with the learned potential PET-OMat"}, "ground_state": {"method": "r²SCAN", "program": "our DFT code", "energy_above_hull_meV_per_atom": 27, "magnetic_order": "none"}, "notes_on_the_results": {"notes": ["The remaining notes are on the crystal's structure and ground state.", "In r²SCAN, a gap as narrow as this crystal's is often half the real one, or less."]}, "run_times": {"this_property": ["Our DFT code, r²SCAN single point with Bader charges (16 atoms, 162 k-points): 25 s on 4 vCPUs (AMD EPYC)."]}}